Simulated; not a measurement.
{"formula": "Sr2CaIrO6", "space_group": "I4/m", "property": "relaxed structure and formation energy", "method": {"name": "r²SCAN", "program": "dft", "known_error": "On oxides and halides in our tests, it missed measured formation enthalpies by 0.07 eV per atom and volumes by 1% on average. Its competing phases and elements may have used any of our builds. Put on one zero, their energies agreed within 0.13 meV per atom in nine of ten, but about one magnetic run in fifty ended in another state."}, "notes": ["A learned potential took the relaxation's first steps, and DFT finished it. No distortion of lower symmetry was looked for, except any that an order of spins or orbitals brings, so the crystal may be unstable against one.", "The values with spin–orbit coupling rest on a further run, with no atom moved and the spins started along c. All the others leave it out.", "The hull is built from a list of measured and predicted phases of these elements, in the same method. Most of those were relaxed by a learned potential and then loosely by DFT, which in a few left the potential's cell as it was.", "In our tests the cohesive energies of 22 transition metals missed by 0.4 eV per atom on average, and a compound carries its elements' errors in proportion.", "A label such as O1 counts that element's sites, in the structure's order.", "The formation energy is relative to fcc Sr (ferromagnetic in r²SCAN, unlike the real metal; the moments lower that metal by about 8 meV per Sr atom), fcc Ca, fcc Ir and O₂ molecules.", "Its gap is called direct or indirect in the zone of the magnetic cell, which is twice as large as the crystal's primitive cell and folds its bands.", "The magnetic orders were compared without spin–orbit coupling, which is strong on Ir, and can change which is lowest.", "r²SCAN can choose the wrong magnetic order, or give one to a crystal that really has none."], "caution": "Some of these results are doubtful; see the notes after them.", "structure": {"cell": {"a": 5.744, "c": 8.324}, "sites": [["Sr", "4d", 0, 0.5, 0.25], ["Ca", "2a", 0, 0, 0], ["Ir", "2b", 0, 0, 0.5], ["O", "4e", 0, 0, 0.2684], ["O", "8h", 0.2105, 0.3319, 0]], "relaxed_in": "r²SCAN", "before_relaxation": {"source": "a calculated one from the Open Quantum Materials Database", "space_group": "I4/m", "cell": {"a": 5.734, "c": 8.331}, "sites": [["Sr", "4d", 0, 0.5, 0.25], ["Ca", "2a", 0, 0, 0], ["Ir", "2b", 0, 0, 0.5], ["O", "4e", 0, 0, 0.2662], ["O", "8h", 0.207, 0.3314, 0]]}}, "values": {"formation_energy_eV_per_atom": -2.354, "energy_above_hull_meV_per_atom": 13, "cohesive_energy_eV_per_atom": 5.34, "band_gap_eV": 0.55, "gap_is_direct": false, "least_direct_gap_eV": 0.86, "density_g_per_cm3": 6.09, "volume_Å3_per_atom": 13.73, "magnetic_order": "antiferromagnetic", "kind_of_order_is_decided_in_this_method": true, "net_moment_μB_per_formula_unit": 0.0, "formation_energy_with_spin_orbit_eV_per_atom": -2.362, "band_gap_with_spin_orbit_eV": 0.58, "dimensions_of_bonding": 3, "is_polar": false, "nearest_neighbours_Å": {"Ir–O": 1.92, "Ca–O": 2.23, "Sr–O": 2.59}, "neighbours": {"Sr": "12 O (4 at 2.59, 4 at 2.88 and 4 at 3.28 Å) [distorted SrO₁₂ cuboctahedron]", "Ca": "6 O (2 at 2.23 and 4 at 2.26 Å) [CaO₆ octahedron]", "Ir": "6 O (4 at 1.92 and 2 at 1.93 Å) [IrO₆ octahedron]", "O1": "1 Ir at 1.93 Å, 1 Ca at 2.23 Å and 4 Sr at 2.88 Å", "O2": "1 Ir at 1.92 Å, 1 Ca at 2.26 Å and 4 Sr (2 at 2.59 and 2 at 3.28 Å)"}, "shortest_distances_of_other_pairs_Å": {"Sr–Ca": 3.55, "Sr–Ir": 3.55}, "lowest_mixture_of_other_formulas": [{"formula": "Sr3IrO6", "space_group": "P1", "share_of_atoms": 0.667, "formation_energy_eV_per_atom": -2.306, "structure_is_by_analogy": true}, {"formula": "Ca3IrO6", "space_group": "R-3", "share_of_atoms": 0.333, "formation_energy_eV_per_atom": -2.364, "structure_is_from": "OQMD"}], "energy_above_that_mixture_meV_per_atom": -29}, "notes_on_the_results": {"notes": ["Through its 12 O, Sr shares faces with 6 Sr, 4 Ca and 4 Ir, and corners with 12 Sr. Through its 6 O, Ca shares faces with 8 Sr, and corners with 6 Ir. Through its 6 O, Ir shares faces with 8 Sr, and corners with 6 Ca.", "The crystal lies 13 meV per atom above another structure of this formula, one from the Materials Project in space group P2_1/c. That structure has a formation energy of −2.367 eV per atom and 13.8 Å³ per atom, and is listed with 20 atoms in its primitive cell. On its own mesh of k-points, that structure's gap is 0.6 eV in r²SCAN (a full calculation may find another magnetic order, and a gap that differs by about 1 eV). The Materials Project or the COD lists a sample in that space group.", "Without a U, the gap in r²SCAN of a compound with moments on an open d shell can be several times too narrow."]}, "run_times": {"relaxation_and_ground_state": ["The learned potential PET-MAD, first guess at the structure, which DFT may not use (10 atoms): 11 s on 4 vCPUs (AMD EPYC).", "r²SCAN single point, 7 runs: from 6 s (10 atoms, 5×5×5 k-mesh, light settings) to 18 s (10 atoms, 300 k-points, spin-polarised) on 4 vCPUs (AMD EPYC), summing to 82 s.", "r²SCAN single point, 4 runs (spin-polarised): from 7 s (20 atoms, 64 k-points, light settings) to 12 s (10 atoms, 8×8×8 k-mesh) on 16 vCPUs (AMD EPYC), summing to 38 s.", "r²SCAN relaxation (10 atoms, 5×5×5 k-mesh, spin-polarised, 5 steps): 7 s on 16 vCPUs (AMD EPYC).", "r²SCAN single point with band energies, 3 runs (20 atoms, spin-polarised): from 11 s (54 k-points, bands at 11 k-points) to 24 s (150 k-points, bands at 85 k-points) on 16 vCPUs (AMD EPYC), summing to 47 s.", "r²SCAN+SOC single point with band energies (20 atoms, 54 k-points, bands at 11 k-points): 21 s on 16 vCPUs (AMD EPYC).", "Together these used 36 vCPU-minutes."]}}